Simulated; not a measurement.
{"formula": "HgTi2I6", "space_group": "C2/m", "property": "band gap", "method": {"name": "HSE06, without phonons or spin–orbit coupling, but for the values that name the coupling", "program": "dft", "known_error": "In our tests on 44 magnetic insulators of 3d metals, HSE06 missed the measured gap, mostly an edge of absorption, by 0.7 eV on average, and was usually too wide."}, "notes": ["The least direct gap is taken within one spin.", "HSE06's band edges were sought on its k-mesh, at points where the ground state's bands lie at or near their edges, and where its own levels pointed to a narrower gap. So a place that symmetry doesn't fix is usually taken from those bands, and is only rough.", "HSE06 can hold up moments and open a false gap in a compound that is really a metal, as many with one d electron or a mixed valence are.", "That is with the moments along c, and is only an estimate, since a magnet's band edges may be other states in the two methods.", "Coordinates of k are in the reciprocal axes of the conventional cell.", "The remaining notes are on the crystal's structure and ground state.", "r²SCAN+U+rVV10 can choose the wrong magnetic order, or give one to a crystal that really has none.", "A U can give moments to a compound with one d electron that really has none, as it does the metal SrVO₃, and VO₂, whose ions really pair.", "With a U, an order of the d orbitals can distort a crystal far more than it really does."], "caution": "The crystal's structure or ground state is in some doubt; see the notes after the results.", "values": {"band_gap_eV": 1.41, "gap_type": "indirect", "valence_top_at": "zone-boundary point k = (0, 0, 0.5)", "conduction_bottom_at": "near k = (0.15, 1, −0.1)", "least_direct_gap_eV": 1.61, "least_direct_gap_at": "zone-boundary point k = (0, 1, 0)", "band_gap_with_spin_orbit_eV": 1.36, "sizes_of_the_largest_moments_within_atomic_spheres_μB": {"Ti": 0.94}}, "structure": {"cell": {"a": 7.053, "b": 12.506, "c": 8.585, "beta": 91.93}, "sites": [["Hg", "2a", 0, 0, 0], ["Ti", "4h", 0, 0.3372, 0.5], ["I", "4i", 0.3618, 0, 0.6923], ["I", "8j", 0.1734, 0.1773, 0.3099]], "relaxed_in": "r²SCAN+U+rVV10 (U = 1.4 eV on Ti)", "starting_structure": "a calculated one from the Alexandria database"}, "ground_state": {"method": "r²SCAN+U+rVV10", "program": "dft", "energy_above_hull_meV_per_atom": 84, "band_gap_eV": 0.99, "band_gap_with_spin_orbit_eV": 0.94, "magnetic_order": "ferromagnetic", "kind_of_order_is_decided_in_this_method": false}, "notes_on_the_results": {"notes": ["Both edges belong to the majority spin.", "The gap with spin–orbit coupling is HSE06's, less the 0.05 eV that the coupling takes from the gap in r²SCAN+U+rVV10 on this structure.", "The remaining notes are on the crystal's structure and ground state.", "The crystal's relaxation began in space group P-31m with 9 atoms in the primitive cell, and didn't keep that symmetry.", "The crystal's strongest bonds, judged by their lengths, formed layers before its relaxation, and now form a three-dimensional network.", "The magnetic order is undecided, since the lowest states are too close to rank with confidence."]}, "run_times": {"this_property": ["HSE06 single point with band energies, 2 runs (9 atoms, 3×3×3 k-mesh, bands at 6 k-points, spin-polarised): 75 s to 2.1 min each on 16 vCPUs (Intel Xeon).", "PBEsol+U single point, 2 runs (9 atoms, 8 k-points, spin-polarised): 13 to 24 s each on 4 vCPUs (Intel Xeon).", "PBEsol+U search for the lowest filling of the orbitals (9 atoms, 8 k-points, spin-polarised, light settings): 2.2 min on 4 vCPUs (Intel Xeon).", "Together these used 65 vCPU-minutes."]}}